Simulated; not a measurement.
{"formula": "SrCa7Mn6Ti2O24", "space_group": "Amm2", "property": "magnetic ground state among collinear orders", "method": {"name": "r²SCAN+U (U = 1.7 eV on Mn and 1.4 eV on Ti)", "program": "dft", "known_error": "On oxides and halides with a U in our tests, it told rightly whether a magnet has a net moment or is an antiferromagnet in 158 of 184, missed measured ordered moments by 0.3 μB on average, and gave an order to 10 of 11 that really have none. Its competing phases and elements may have used any of our builds. Put on one zero, their energies agreed within 0.13 meV per atom in nine of ten, but about one magnetic run in fifty ended in another state."}, "notes": ["The moments are spins alone, and a site's is that within a sphere whose radius is about 0.4 of its atom's shortest bond.", "A label such as Mn1 counts that element's sites, in the structure's order.", "In our tests on oxides, the gap in r²SCAN with a U missed measured ones by 0.5 eV on average, and was about as often too wide as too narrow."], "caution": "Some of these results are doubtful; see the notes after them.", "values": {"magnetic_order": "antiferromagnetic", "kind_of_order_is_decided_in_this_method": true, "net_moment_μB_per_formula_unit": 0.0, "site_moments_μB": {"Mn1": [2.52, -2.52], "Mn2": [2.52, -2.52]}, "list_of_orders": [{"order": "the ground state's order (spins opposed in all of the Mn1–Mn1 pairs at 3.72 Å, all of the Mn2–Mn2 pairs at 3.72 Å, all of the Mn1–Mn2 pairs at 3.75 Å and all of the Mn2–Mn2 pairs at 3.76 Å)", "energy_meV_per_magnetic_atom": -27}, {"order": "spins opposed in none of the Mn1–Mn1 pairs at 3.72 Å, none of the Mn2–Mn2 pairs at 3.72 Å, all of the Mn1–Mn2 pairs at 3.75 Å and all of the Mn2–Mn2 pairs at 3.76 Å", "energy_meV_per_magnetic_atom": -24}, {"order": "spins opposed in none of the Mn1–Mn1 pairs at 3.72 Å, none of the Mn2–Mn2 pairs at 3.72 Å, all of the Mn1–Mn2 pairs at 3.75 Å and none of the Mn2–Mn2 pairs at 3.76 Å", "energy_meV_per_magnetic_atom": -23}, {"order": "parallel spins", "energy_meV_per_magnetic_atom": 0}]}, "structure": {"cell": {"a": 7.475, "b": 10.617, "c": 10.713}, "sites": [["Sr", "2a", 0, 0, -0.003], ["Ca", "2a", 0, 0, 0.5073], ["Ca", "2b", 0.5, 0, -0.0067], ["Ca", "2b", 0.5, 0, 0.4998], ["Ca", "4d", 0, 0.2448, 0.7447], ["Ca", "4e", 0.5, 0.2475, 0.7545], ["Mn", "4c", 0.2515, 0, 0.7483], ["Mn", "8f", 0.2514, 0.249, 0.5003], ["Ti", "4c", 0.2509, 0, 0.251], ["O", "2a", 0, 0, 0.289], ["O", "2a", 0, 0, 0.7734], ["O", "2b", 0.5, 0, 0.2108], ["O", "2b", 0.5, 0, 0.7155], ["O", "4d", 0, 0.2424, 0.4617], ["O", "4e", 0.5, 0.2426, 1.0386], ["O", "8f", 0.2859, 0.1244, 0.8744], ["O", "8f", 0.2112, 0.1305, 0.1265], ["O", "8f", 0.296, 0.1269, 0.3787], ["O", "8f", 0.2149, 0.124, 0.624]], "relaxed_in": "r²SCAN+U (U = 1.7 eV on Mn and 1.4 eV on Ti)", "starting_structure": "a calculated one from the Alexandria database"}, "ground_state": {"method": "r²SCAN+U", "program": "dft", "energy_above_hull_meV_per_atom": 23}, "notes_on_the_results": {"notes": ["By their coarse meshes of k-points, the list's energies can be several meV off.", "The crystal's relaxation moved far from the starting structure.", "Spins are opposed in all of the Mn1–Mn1 pairs at 3.72 Å and in all of the Mn2–Mn2 pairs at 3.72 Å. The spins form alternating (102) layers, 2.2 Å apart. The pairs that O bridges at over 140° are Mn–O–Mn at 3.72 to 3.79 Å (155 to 165°), all opposed.", "This is the lowest state found from 41 collinear starts. The list's distances and energies, per Mn, are from rougher runs with fewer k-points, on one structure close to the final one. With the two compared states relaxed and with the full k-points, this state lies 24 meV per Mn below parallel spins. The list leaves out further states, from −23 up."]}}